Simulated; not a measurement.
{"defect": "a vacancy of Si", "passivant": "H", "place": "2.2 Å into the 4H-SiC from interface 1, 4H-SiC(11-20) under nitrided SiO₂", "stack": "nitrided SiO₂ on 4H-SiC(11-20)", "series": ["H at one Si vacancy (at Si141, a vacancy of Si) in a stack of nitrided SiO₂ on 4H-SiC(11-20), by the number of passivating atoms"], "model": "The clean cell has 251 atoms and is 10.7 × 10.1 Å in the plane. It repeats 15 Å of 4H-SiC and 12 Å of amorphous SiO₂, with no vacuum. In the plane the 4H-SiC has r²SCAN's lattice constant (a = 3.078 Å). The film is one small, fully bonded network of about 2.3 g/cm³, which stands in for the glass. Each face has seven Si–O and one C–Si bonds to the film, with six threefold N atoms in place of C. The cell is one of 48 networks that were annealed by switching bonds under a model of springs, with four H atoms on chosen sorts of site. The learned potential PET-MAD relaxed the lowest, and r²SCAN chose among eight for a low energy, a clean gap, a small field in the channel and a usual density. The cell was aged until 47 anneals and pushes with PET-MAD proposed nothing that r²SCAN put 0.01 eV lower. r²SCAN then relaxed its atoms and its period. A real interface has many local structures, and this is only one.", "method": "Plane-wave PAW DFT in our DFT code, with waves that fade out about a cutoff of 510 eV and end at 561, the one k-point (¼, ¼, ¼) and 0.01 eV of Gaussian smearing. The meta-GGA r²SCAN and the screened hybrid HSE06 each relaxed all the atoms, at a fixed lattice. The learned potential PET-MAD, which knows no charge, relaxed 84 starts of the bare defect and 46 with the passivant, and proposed their forms. Rough neutral single points, and then the relaxed states' orbitals, suggested which charges could be stable with the Fermi level between about -1.6 and 4.7 eV on HSE06's scale below. No charge past ±4 was tried, nor past ±2 in a cell that differs from the clean one only by an O atom or an added H. r²SCAN relaxed the likeliest forms, and any that were built by rule, with the charge +4, +2, +1, 0, −1, −2, −3 or −4 when bare and +3, +2, +1, 0, −1, −2 or −3 with the passivant. In each charge that the bare defect or the passivated one held, it also relaxed any new form among the lowest two that another learned potential found from those forms and 32 or more distortions. For the bare and the passivated defect that search had two rounds, whose starts and forms are counted together, repeats included. The second had more and other distortions, and handed up to twice as many forms to r²SCAN. Since the first binding energies suggested that the two cells had settled differently, each was then also started from the other's stable states, with the passivant taken out or put in as ions. HSE06 relaxed the lowest of them, and further starts. Each charge's lowest state was then solved again with a free spin and a search for lower electronic states. A charge counts only if it stays at the defect, and its periodic images are removed by this study's own solution of Komsa and Pasquarello's model for layered dielectrics. The single points are only of the charges that HSE06 holds. So small a cell can't show a shallow level. A layer's band edges are calculated apart, in the same functional on a k-mesh, and lined up by the potential at its inner atoms. They are the bulk material's, and lack a thin layer's confinement, though a monolayer's are those of the lone sheet. A crystal's have r²SCAN's shift from spin–orbit coupling, which nothing else has, and a glass's lie in the tails of its bands. No energy has vibrations or temperature.", "known_errors": "Against 10 measured activation energies of H₂'s reaction with dangling bonds and of the H's loss, with zero-point terms, HSE06 was 0.35 eV off on average (16% of their size). That missed our marks, but beat predicting no change between like cases. The others' mean misses were: HISS 0.36 eV (17%), r²SCAN 0.39 eV (18%). At the Si and Ge of a channel, its barriers counted from H₂ in the gas were on average 0.33 eV too low (21%), and its energies to free an H atom 0.48 eV too high (18%). Some of the measured barriers count from H₂ dissolved in the oxide, which could move that first error by 0.1 eV (6%) either way. Those are all in Si, SiGe, SiC or SiO₂, and no other material's, passivant's or step's energy was checked. r²SCAN's anharmonic X–H stretches were on average 2.6% from 12 measured ones, some of them on free surfaces. That failed our check, as it did no better between like cases than predicting no change. Against 10 measured levels of dangling bonds at Si and SiC under SiO₂, HSE06 was 0.58 eV off on average (28% of the gap). That failed our check, as it did no better between like cases than predicting no change. On Si its +1/0 levels were on average 0.31 eV too low (28%), and its 0/−1 levels 0.13 eV too high (12%). On SiC those of a C adatom over a second-layer C, which may not be the measured centre, were 2.01 eV too high (62%). On the hollow site, which was tried afterwards, its +1/0 level was 0.43 eV too low (13%), and its 0/−1 level 0.92 eV too high (28%). Against 46 measured levels of main-group defects in bulk crystals, placed in the middle of such stacks' channels, HSE06 gave a value for 43, and was 0.13 eV off on average (7% of the gap). That missed our marks, but beat predicting no change between like cases. Against 24 measured levels of transition metals placed likewise, HSE06 was 0.18 eV off on average (13% of the gap). That passed our check. Against 9 measured levels in insulators, which are less surely assigned, HSE06 gave a value for 7, and was 0.54 eV off on average (8% of the insulator's calculated gap), mostly too low. That missed our marks, but beat predicting no change between like cases. Against 36 measured valence offsets at insulators, HSE06 was 0.73 eV off on average (36% of their size), mostly too low. That missed our marks, but beat predicting no change between like cases. HSE06's isotropic hyperfine couplings were a median of 22% from 9 measured ones. That missed our marks, but beat predicting no change between like cases. A 4×4 k-mesh moved r²SCAN's formation energies of seven defects by up to 0.03 eV (about 1%) in a stack on Si that is 12 Å wide, and a Si vacancy's by 0.18 eV (about 5%) in one of 11 Å. The search for forms had one round unless the method says two, and it can miss a lower one, above all in a glass. After one round, a harder search put some charge over 0.1 eV lower in r²SCAN in 18 of 70 random defects, by 0.55 eV on average (19% of those formation energies) and up to 1.3. After two, a third round did so in 8 of 50 others, by 0.47 eV on average (23% of those formation energies) and up to 1.0. A state with fewer than two unpaired electrons had our DFT code's light search for lower electronic states, and its standard one lowered none of 180 such states. In 139 defects, VASP's r²SCAN levels on the same structures differed by 0.02 eV on average (0.8% of the first layer's HSE06 gap). In 73 cases drawn at random, a wider search from another seed found a passivated form over 0.1 eV lower in r²SCAN for 21, by up to 3.44 eV (74% of its binding energy). In 69 cases, VASP's r²SCAN binding energy on the same structures differed by 0.03 eV on average (0.5%).", "notes": ["In HSE06's charge +3 the passivant has left the defect's own atoms, and bonds to N150.", "In HSE06's charge +2 the passivant has left the defect's own atoms, and bonds to N160.", "In HSE06's charge +1 the passivant has left the defect's own atoms, and bonds to N160.", "The lone interstitial: In HSE06's charge +1 it brings the new bond C82–H252. In HSE06's charge −1 it brings the new bonds Si69–H252, Si83–H252, Si95–H252 and Si101–H252.", "Bare: In r²SCAN charge −3 lies 0.59 eV lower, by its relaxation alone, once the defect has moved to a site nearby, which isn't counted here.", "Bare: In r²SCAN charge −4 lies 0.86 eV lower, by its relaxation alone, once the defect has moved to a site nearby, which isn't counted here.", "Bare: In HSE06's charge +2, +1 and 0 a neighbouring C has moved into the vacant site and left its own, which makes another defect. So a level between such a charge and another joins two different defects.", "Bare: In HSE06 these atoms have left their sites in the clean stack, by up to 3.1 Å: in charge +1 and 0, N152. The energies and levels of such a charge include that rearrangement.", "Bare: HSE06's charge −1 has opposed spins, and is a broken-symmetry state.", "With the passivant: In HSE06's charge +3, +2 and +1 a neighbouring C has moved into the vacant site and left its own, which makes another defect. So a level between such a charge and another joins two different defects.", "With the passivant: In HSE06 these atoms have left their sites in the clean stack, by up to 3.1 Å: in charge +2 and +1, N152. The energies and levels of such a charge include that rearrangement.", "With the passivant: In charge +1 the atoms ended in different forms in HSE06 and r²SCAN, so part of their difference is one of structure.", "With the passivant: In HSE06's charge +3 the defect's rebonding has left Si109 short of a bond, about 3 Å away and 5.4 Å into the 4H-SiC from interface 1, 4H-SiC(11-20) under nitrided SiO₂. In HSE06's charge +3 the defect's rebonding has left Si119 short of a bond, about 3 Å away and 3.8 Å into the 4H-SiC from interface 1, 4H-SiC(11-20) under nitrided SiO₂. In HSE06's charge +3 the defect's rebonding has left Si127 short of a bond, about 3 Å away and 3.8 Å into the 4H-SiC from interface 1, 4H-SiC(11-20) under nitrided SiO₂. A carrier on such an atom counts as staying at the defect, but the place given and the model of the images don't follow it there. ", "With the passivant: In charge +3 it lies 1.0 Å into the 4H-SiC from interface 1, 4H-SiC(11-20) under nitrided SiO₂.", "With the passivant: In charge +2 it lies 1.1 Å into the 4H-SiC from interface 1, 4H-SiC(11-20) under nitrided SiO₂.", "With the passivant: In charge +1 it lies 1.1 Å into the 4H-SiC from interface 1, 4H-SiC(11-20) under nitrided SiO₂.", "With the passivant: HSE06's charge 0 has opposed spins, and is a broken-symmetry state.", "With the passivant: In r²SCAN charge +1 has another spin than in HSE06."], "conventions": "Edges, levels and orbitals count from each functional's own valence edge of 4H-SiC, where that layer comes nearest to the bare defect, though a lone interstitial inside that layer counts from the edge at its own place. A built-in field makes that edge vary with depth, which moves any energy that changes the charge. A binding energy is what it takes to remove the passivant, and a reaction energy is negative where passivation gives energy off. An energy at an edge or at mid-gap has the Fermi level there in 4H-SiC, and each defect in its lowest held charge. Atoms keep their numbers in the clean stack, added ones follow those, and z runs across the layers. Each near atom is at its periodic image nearest the defect, so a bond may cross the cell's edge. An IAO charge is an atom's charge in our DFT code's intrinsic atomic orbitals.", "band_edges_eV": {"HSE06": {"4H-SiC": {"valence": 0.0, "conduction": 3.13}, "amorphous SiO₂": {"valence": -2.53, "conduction": 4.94}}, "HISS": {"4H-SiC": {"valence": 0.0, "conduction": 3.67}, "amorphous SiO₂": {"valence": -2.92, "conduction": 5.62}}, "TASK": {"4H-SiC": {"valence": 0.0, "conduction": 2.96}, "amorphous SiO₂": {"valence": -2.37, "conduction": 6.13}}, "r²SCAN": {"4H-SiC": {"valence": 0.0, "conduction": 2.6}, "amorphous SiO₂": {"valence": -2.12, "conduction": 4.24}}, "G₀W₀ from HSE06, in the bulk crystal, on HSE06's scale, with no like correction to the defect's levels": {"known_error": "G₀W₀'s edges aren't shown to be better than the hybrids'. It has no vertex terms or vibrations, its gap of Si is 1.41 eV, or 26% over the 1.12 measured at room temperature, and a start from r²SCAN made seven crystals' gaps 6 to 15% narrower.", "4H-SiC": {"valence": -0.68, "conduction": 3.01}}}, "binding_energy_eV": {"against a free H atom": {"with both in charge +2": {"HSE06": 2.31, "HISS": 2.5, "r²SCAN": 2.46}, "with both in charge +1": {"HSE06": 2.26, "HISS": 2.43, "r²SCAN": 2.26}, "with both in charge 0": {"HSE06": 3.41, "HISS": 3.77, "r²SCAN": 3.71}, "with both in charge −1": {"HSE06": 4.48, "HISS": 4.44, "r²SCAN": 4.41}, "with both in charge −2": {"HSE06": 4.4, "HISS": 4.53, "r²SCAN": 4.3}, "with both in charge −3": {"HSE06": 4.5, "HISS": 4.56, "r²SCAN": 4.4}, "at the valence edge": {"HSE06": 3.15, "HISS": 3.42, "r²SCAN": 2.77}, "at mid-gap": {"HSE06": 3.37, "HISS": 3.7, "r²SCAN": 3.93}, "at the conduction edge": {"HSE06": 4.5, "HISS": 4.56, "r²SCAN": 4.4}}, "against interstitial H, as found at one place 6.8 Å into the 4H-SiC": {"at mid-gap, where HSE06 gives that the charge +1": {"HSE06": 3.3, "r²SCAN": 3.96}, "at the conduction edge, where HSE06 gives that the charge −1": {"HSE06": 3.32, "r²SCAN": 3.29}}}, "reaction_energy_at_mid-gap_eV": {"exchanging atoms with H₂ molecules": {"HSE06": -1.11, "HISS": -1.44, "r²SCAN": -1.6}}, "effect on the gap of 4H-SiC": {"bare, it has a deep level in the gap; with the passivant, it has a deep level in the gap": ["HSE06", "HISS", "TASK", "r²SCAN"]}, "lowest_held_charges_as_the_Fermi_level_rises_through_that_gap": {"bare": {"HSE06": ["+2", "+1", "0", "−2", "−3"], "HISS": ["+2", "+1", "0", "−1", "−2", "−3"], "TASK": ["+2", "+1", "0", "−1", "−2", "−3"], "r²SCAN": ["+2", "+1", "0", "−1", "−2", "−3"]}, "passivated": {"HSE06": ["+3", "+2", "0", "−1", "−2", "−3"], "HISS": ["+3", "+2", "0", "−1", "−2", "−3"], "TASK": ["+3", "+2", "0", "−1", "−2", "−3"], "r²SCAN": ["+3", "+2", "0", "−1", "−2", "−3"]}}, "charge_transition_levels_eV": {"bare": {"+2/+1": {"HSE06": 1.22, "HISS": 1.32, "TASK": 0.6, "r²SCAN": 0.68}, "+1/0": {"HSE06": 1.76, "HISS": 1.91, "TASK": 1.4, "r²SCAN": 1.37}, "0/−1, which are never the lowest together in HSE06": {"HSE06": 2.48, "HISS": 2.56, "TASK": 1.65, "r²SCAN": 1.71}, "0/−2": {"HSE06": 2.34, "HISS": 2.66, "TASK": 1.73, "r²SCAN": 1.75}, "−1/−2, which are never the lowest together in HSE06": {"HSE06": 2.21, "HISS": 2.76, "TASK": 1.8, "r²SCAN": 1.79}, "−2/−3": {"HSE06": 2.94, "HISS": 3.35, "TASK": 2.59, "r²SCAN": 2.58}}, "passivated": {"+3/+2": {"HSE06": 0.84, "HISS": 0.93, "TASK": 0.16, "r²SCAN": 0.32}, "+2/+1, which are never the lowest together in HSE06": {"HSE06": 1.27, "HISS": 1.38, "TASK": 0.89, "r²SCAN": 0.88}, "+2/0": {"HSE06": 0.94, "HISS": 0.98, "TASK": 0.29, "r²SCAN": 0.4}, "+1/0, which are never the lowest together in HSE06": {"HSE06": 0.61, "HISS": 0.57, "TASK": -0.31, "r²SCAN": -0.09}, "0/−1": {"HSE06": 1.41, "HISS": 1.9, "TASK": 1.02, "r²SCAN": 1.01}, "−1/−2": {"HSE06": 2.29, "HISS": 2.66, "TASK": 1.91, "r²SCAN": 1.9}, "−2/−3": {"HSE06": 2.84, "HISS": 3.32, "TASK": 2.49, "r²SCAN": 2.47}}}, "agreement_of_the_functionals": {"spread_of_the_binding_energy_at_mid-gap": "0.56 eV, or 17% of HSE06's binding energy", "all_give_the_reaction_with_the_elements_one_sign": true}, "bare_at_mid-gap_in_HSE06": [{"charge": "+1", "net_spin_moment_mu_B": 1, "atoms": [{"atom": "N152", "bonds_angstrom": {"Si119": 1.784, "Si127": 1.785, "Si109": 1.792}, "bond_angles_degrees": [114.3, 114.8, 115.0], "iao_charge": -1.02, "iao_charge_in_the_clean_stack": -1.08}, {"atom": "C132", "bonds_angstrom": {"C120": 1.417, "Si153": 1.952, "Si121": 1.97, "Si131": 2.004}, "bond_angles_degrees": [103.4, 104.5, 105.0, 105.6, 109.3, 127.3], "iao_charge": -0.73, "iao_charge_in_the_clean_stack": -1.1}, {"atom": "C120", "bonds_angstrom": {"C132": 1.417, "C142": 1.424}, "bond_angles_degrees": [139.7], "iao_charge": 0.12, "iao_charge_in_the_clean_stack": -1.08}, {"atom": "C142", "bonds_angstrom": {"C120": 1.424, "Si123": 1.943, "Si155": 1.945, "Si143": 1.975}, "bond_angles_degrees": [102.2, 104.3, 106.5, 107.5, 110.9, 123.2], "iao_charge": -0.73, "iao_charge_in_the_clean_stack": -1.09}, {"atom": "Si109", "bonds_angstrom": {"N152": 1.792, "C88": 1.866, "C100": 1.879, "C110": 1.894}, "bond_angles_degrees": [104.6, 106.6, 110.0, 110.4, 112.4, 112.9], "iao_charge": 1.16, "iao_charge_in_the_clean_stack": 1.07}, {"atom": "Si119", "bonds_angstrom": {"N152": 1.784, "C106": 1.872, "C126": 1.878, "C138": 1.904}, "bond_angles_degrees": [106.5, 107.4, 108.6, 109.6, 111.1, 113.5], "iao_charge": 1.15, "iao_charge_in_the_clean_stack": 1.04}, {"atom": "Si127", "bonds_angstrom": {"N152": 1.785, "C108": 1.859, "C140": 1.89, "C128": 1.89}, "bond_angles_degrees": [105.5, 108.2, 108.9, 110.1, 111.0, 113.1], "iao_charge": 1.17, "iao_charge_in_the_clean_stack": 1.06}, {"atom": "Si151", "bonds_angstrom": {"O243": 1.619, "C158": 1.896, "C138": 1.935, "Si159": 2.619}, "bond_angles_degrees": [83.0, 103.0, 109.3, 110.7, 119.7, 128.2], "iao_charge": 1.01, "iao_charge_in_the_clean_stack": 1.38}], "distances_across_the_defect_angstrom": {"C132–C120": 1.42, "C120–C142": 1.42, "N152–C120": 2.63, "C132–C142": 2.67, "N152–C132": 3.21, "N152–C142": 3.22}, "new_bonds_angstrom": {"Si109–N152": 1.79, "Si119–N152": 1.78, "C120–C132": 1.42, "C120–C142": 1.42, "Si127–N152": 1.78, "Si151–Si159": 2.62}, "broken_bonds_angstrom": {"Si109–C120": 3.26, "Si119–C120": 3.61, "C120–Si127": 3.62, "Si151–N152": 3.6, "N152–Si159": 3.62}, "largest_move_of_a_host_atom_angstrom": {"within 5 Å": 3.02, "beyond": 0.11}, "hirshfeld_spins": {"C120": 0.52}, "hyperfine_couplings_MHz": [{"atom": "C120", "isotope": "C-13", "isotropic": 275.2, "principal_values": [208.5, 216.9, 400.1]}, {"atom": "Si143", "isotope": "Si-29", "isotropic": -67.5, "principal_values": [-77.7, -62.6, -62.1]}, {"atom": "Si121", "isotope": "Si-29", "isotropic": -62.3, "principal_values": [-77.1, -55.2, -54.7]}, {"atom": "Si123", "isotope": "Si-29", "isotropic": -51.0, "principal_values": [-63.8, -44.9, -44.3]}], "localised_orbitals": [{"eV": 0.12, "spin": "up", "filling": 1.0, "share_on_the_near_atoms": 0.74, "largest_shares": {"C120": 0.29, "C132": 0.09, "C142": 0.08, "Si151": 0.05}}, {"eV": 2.1, "spin": "up", "filling": 0.0, "share_on_the_near_atoms": 0.8, "largest_shares": {"C120": 0.39, "C132": 0.07, "C142": 0.07}}, {"eV": 2.36, "spin": "down", "filling": 0.0, "share_on_the_near_atoms": 0.8, "largest_shares": {"C120": 0.41, "C132": 0.07, "C142": 0.07}}, {"eV": 2.46, "spin": "down", "filling": 0.0, "share_on_the_near_atoms": 0.79, "largest_shares": {"C120": 0.39, "C132": 0.07, "C142": 0.06}}], "included_correction_for_periodic_images_eV": 0.08}], "passivated_in_HSE06": [{"charge": "+3", "net_spin_moment_mu_B": 0, "atoms": [{"atom": "H252", "bonds_angstrom": {"N150": 1.037}, "iao_charge": 0.32}, {"atom": "N152", "bonds_angstrom": {"C120": 1.361, "Si159": 1.866, "Si151": 1.922}, "bond_angles_degrees": [104.4, 125.9, 128.6], "iao_charge": -0.62, "iao_charge_in_the_clean_stack": -1.08}, {"atom": "C132", "bonds_angstrom": {"C120": 1.547, "Si153": 1.933, "Si131": 1.941, "Si121": 2.018}, "bond_angles_degrees": [98.9, 101.4, 106.0, 106.8, 119.3, 122.2], "iao_charge": -0.78, "iao_charge_in_the_clean_stack": -1.1}, {"atom": "C120", "bonds_angstrom": {"N152": 1.361, "C132": 1.547, "C142": 1.547}, "bond_angles_degrees": [117.8, 120.2, 121.5], "iao_charge": 0.28, "iao_charge_in_the_clean_stack": -1.08}, {"atom": "C142", "bonds_angstrom": {"C120": 1.547, "Si155": 1.935, "Si143": 1.941, "Si123": 1.965}, "bond_angles_degrees": [99.9, 103.9, 104.2, 106.9, 118.2, 121.0], "iao_charge": -0.78, "iao_charge_in_the_clean_stack": -1.09}, {"atom": "Si109", "bonds_angstrom": {"C88": 1.829, "C100": 1.857, "C110": 1.865}, "bond_angles_degrees": [109.1, 113.5, 114.5], "iao_charge": 0.91, "iao_charge_in_the_clean_stack": 1.07}, {"atom": "Si119", "bonds_angstrom": {"C106": 1.841, "C126": 1.86, "C138": 1.924}, "bond_angles_degrees": [108.5, 109.0, 112.6], "iao_charge": 0.82, "iao_charge_in_the_clean_stack": 1.04}, {"atom": "Si127", "bonds_angstrom": {"C108": 1.827, "C128": 1.876, "C140": 1.88}, "bond_angles_degrees": [108.4, 111.7, 114.3], "iao_charge": 0.88, "iao_charge_in_the_clean_stack": 1.06}], "distances_across_the_defect_angstrom": {"N152–C120": 1.36, "C132–C120": 1.55, "C120–C142": 1.55, "N152–C142": 2.52, "N152–C132": 2.54, "C132–C142": 2.65}, "new_bonds_angstrom": {"C120–C132": 1.55, "C120–C142": 1.55, "C120–N152": 1.36, "N150–H252": 1.04}, "broken_bonds_angstrom": {"Si109–C120": 3.55, "Si119–C120": 3.53, "C120–Si127": 3.52}, "largest_move_of_a_host_atom_angstrom": {"within 5 Å": 2.35, "beyond": 0.12}, "localised_orbitals": [{"eV": 1.3, "spin": "both", "filling": 0.0, "share_on_the_near_atoms": 0.42, "largest_shares": {"C120": 0.2, "Si119": 0.12, "N152": 0.08, "Si109": 0.06}}], "included_correction_for_periodic_images_eV": 0.55}, {"charge": "+2", "net_spin_moment_mu_B": 1, "atoms": [{"atom": "H252", "bonds_angstrom": {"N160": 1.027}, "iao_charge": 0.33}, {"atom": "N152", "bonds_angstrom": {"Si127": 1.779, "Si119": 1.786, "Si109": 1.803}, "bond_angles_degrees": [114.0, 114.2, 114.6], "iao_charge": -1.01, "iao_charge_in_the_clean_stack": -1.08}, {"atom": "C132", "bonds_angstrom": {"C120": 1.413, "Si153": 1.952, "Si121": 1.979, "Si131": 2.005}, "bond_angles_degrees": [103.1, 105.0, 105.0, 105.7, 109.1, 127.4], "iao_charge": -0.72, "iao_charge_in_the_clean_stack": -1.1}, {"atom": "C120", "bonds_angstrom": {"C132": 1.413, "C142": 1.43}, "bond_angles_degrees": [139.1], "iao_charge": 0.12, "iao_charge_in_the_clean_stack": -1.08}, {"atom": "C142", "bonds_angstrom": {"C120": 1.43, "Si155": 1.942, "Si143": 1.948, "Si123": 1.953}, "bond_angles_degrees": [102.7, 104.9, 105.3, 107.2, 110.8, 123.9], "iao_charge": -0.74, "iao_charge_in_the_clean_stack": -1.09}, {"atom": "Si109", "bonds_angstrom": {"N152": 1.803, "C88": 1.86, "C100": 1.877, "C110": 1.895}, "bond_angles_degrees": [104.8, 106.7, 110.2, 110.8, 112.0, 112.3], "iao_charge": 1.16, "iao_charge_in_the_clean_stack": 1.07}, {"atom": "Si119", "bonds_angstrom": {"N152": 1.786, "C106": 1.864, "C126": 1.879, "C138": 1.911}, "bond_angles_degrees": [106.3, 107.9, 108.7, 109.8, 111.0, 113.1], "iao_charge": 1.15, "iao_charge_in_the_clean_stack": 1.04}, {"atom": "Si127", "bonds_angstrom": {"N152": 1.779, "C108": 1.848, "C128": 1.893, "C140": 1.896}, "bond_angles_degrees": [106.6, 107.6, 108.4, 110.2, 111.2, 113.0], "iao_charge": 1.17, "iao_charge_in_the_clean_stack": 1.06}], "distances_across_the_defect_angstrom": {"C132–C120": 1.41, "C120–C142": 1.43, "N152–C120": 2.61, "C132–C142": 2.66, "N152–C132": 3.19, "N152–C142": 3.21}, "new_bonds_angstrom": {"Si109–N152": 1.8, "Si119–N152": 1.79, "C120–C132": 1.41, "C120–C142": 1.43, "Si127–N152": 1.78, "Si151–Si159": 2.56, "N160–H252": 1.03}, "broken_bonds_angstrom": {"Si109–C120": 3.26, "Si119–C120": 3.61, "C120–Si127": 3.61, "Si151–N152": 3.62, "N152–Si159": 3.57}, "largest_move_of_a_host_atom_angstrom": {"within 5 Å": 3.01, "beyond": 0.11}, "hirshfeld_spins": {"C120": 0.53}, "hyperfine_couplings_MHz": [{"atom": "C120", "isotope": "C-13", "isotropic": 273.7, "principal_values": [207.1, 215.4, 398.5]}, {"atom": "Si121", "isotope": "Si-29", "isotropic": -58.4, "principal_values": [-73.4, -51.2, -50.7]}, {"atom": "Si131", "isotope": "Si-29", "isotropic": -59.5, "principal_values": [-70.0, -54.3, -54.3]}, {"atom": "Si123", "isotope": "Si-29", "isotropic": -42.2, "principal_values": [-54.1, -36.5, -36.0]}], "localised_orbitals": [{"eV": -0.43, "spin": "up", "filling": 1.0, "share_on_the_near_atoms": 0.48, "largest_shares": {"C120": 0.22, "C132": 0.08, "C142": 0.06}}, {"eV": 1.58, "spin": "up", "filling": 0.0, "share_on_the_near_atoms": 0.65, "largest_shares": {"C120": 0.39, "C132": 0.08, "C142": 0.07}}, {"eV": 1.81, "spin": "down", "filling": 0.0, "share_on_the_near_atoms": 0.69, "largest_shares": {"C120": 0.42, "C132": 0.07, "C142": 0.07}}, {"eV": 1.94, "spin": "down", "filling": 0.0, "share_on_the_near_atoms": 0.66, "largest_shares": {"C120": 0.39, "C132": 0.07, "C142": 0.06}}], "included_correction_for_periodic_images_eV": 0.33}, {"charge": "+1", "net_spin_moment_mu_B": 2, "atoms": [{"atom": "H252", "bonds_angstrom": {"N160": 1.026}, "iao_charge": 0.33}, {"atom": "N152", "bonds_angstrom": {"Si127": 1.759, "Si119": 1.761, "Si109": 1.783}, "bond_angles_degrees": [115.8, 116.1, 116.3], "iao_charge": -1.04, "iao_charge_in_the_clean_stack": -1.08}, {"atom": "C132", "bonds_angstrom": {"C120": 1.481, "Si153": 1.878, "Si121": 1.936, "Si131": 1.958}, "bond_angles_degrees": [102.4, 105.5, 107.1, 107.6, 107.6, 125.6], "iao_charge": -0.78, "iao_charge_in_the_clean_stack": -1.1}, {"atom": "C120", "bonds_angstrom": {"C132": 1.481, "C142": 1.483}, "bond_angles_degrees": [136.9], "iao_charge": -0.13, "iao_charge_in_the_clean_stack": -1.08}, {"atom": "C142", "bonds_angstrom": {"C120": 1.483, "Si155": 1.887, "Si123": 1.899, "Si143": 1.9}, "bond_angles_degrees": [105.2, 105.3, 106.8, 107.1, 110.3, 121.2], "iao_charge": -0.77, "iao_charge_in_the_clean_stack": -1.09}, {"atom": "Si109", "bonds_angstrom": {"N152": 1.783, "C88": 1.872, "C100": 1.877, "C110": 1.894}, "bond_angles_degrees": [102.6, 106.6, 109.6, 110.5, 113.5, 114.1], "iao_charge": 1.17, "iao_charge_in_the_clean_stack": 1.07}, {"atom": "Si119", "bonds_angstrom": {"N152": 1.761, "C106": 1.868, "C126": 1.88, "C138": 1.911}, "bond_angles_degrees": [106.8, 107.1, 107.4, 109.9, 110.7, 114.8], "iao_charge": 1.16, "iao_charge_in_the_clean_stack": 1.04}, {"atom": "Si127", "bonds_angstrom": {"N152": 1.759, "C108": 1.852, "C140": 1.891, "C128": 1.896}, "bond_angles_degrees": [104.7, 107.4, 108.6, 111.1, 111.6, 113.5], "iao_charge": 1.18, "iao_charge_in_the_clean_stack": 1.06}], "distances_across_the_defect_angstrom": {"C132–C120": 1.48, "C120–C142": 1.48, "N152–C120": 2.71, "C132–C142": 2.76, "N152–C132": 3.34, "N152–C142": 3.36}, "new_bonds_angstrom": {"Si109–N152": 1.78, "Si119–N152": 1.76, "C120–C132": 1.48, "C120–C142": 1.48, "Si127–N152": 1.76, "Si151–Si159": 2.54, "N160–H252": 1.03}, "broken_bonds_angstrom": {"Si109–C120": 3.28, "Si119–C120": 3.63, "C120–Si127": 3.62, "Si151–N152": 3.64, "N152–Si159": 3.59}, "largest_move_of_a_host_atom_angstrom": {"within 5 Å": 3.07, "beyond": 0.1}, "hirshfeld_spins": {"C120": 1.09}, "hyperfine_couplings_MHz": [{"atom": "C120", "isotope": "C-13", "isotropic": 223.3, "principal_values": [157.2, 249.9, 262.8]}, {"atom": "Si155", "isotope": "Si-29", "isotropic": -60.3, "principal_values": [-66.2, -57.5, -57.1]}, {"atom": "Si121", "isotope": "Si-29", "isotropic": -50.6, "principal_values": [-58.5, -47.1, -46.2]}, {"atom": "Si123", "isotope": "Si-29", "isotropic": -42.6, "principal_values": [-50.4, -39.1, -38.3]}], "localised_orbitals": [{"eV": 0.18, "spin": "up", "filling": 1.0, "share_on_the_near_atoms": 0.71, "largest_shares": {"C120": 0.36, "C132": 0.11, "C142": 0.08}}, {"eV": 0.95, "spin": "up", "filling": 1.0, "share_on_the_near_atoms": 0.69, "largest_shares": {"C120": 0.44, "C132": 0.08, "C142": 0.08}}, {"eV": 2.95, "spin": "down", "filling": 0.0, "share_on_the_near_atoms": 0.68, "largest_shares": {"C120": 0.3, "Si159": 0.1, "Si151": 0.08}}, {"eV": 3.33, "spin": "down", "filling": 0.0, "share_on_the_near_atoms": 0.48, "largest_shares": {"C120": 0.16, "Si159": 0.07, "Si151": 0.05, "Si131": 0.03}}], "included_correction_for_periodic_images_eV": 0.1}, {"charge": "0", "net_spin_moment_mu_B": 1, "atoms": [{"atom": "H252", "bonds_angstrom": {"N152": 1.011}, "iao_charge": 0.31}, {"atom": "N152", "bonds_angstrom": {"H252": 1.011, "Si159": 1.725, "Si151": 1.733}, "bond_angles_degrees": [116.7, 119.0, 121.1], "iao_charge": -1.02, "iao_charge_in_the_clean_stack": -1.08}, {"atom": "C132", "bonds_angstrom": {"Si153": 1.841, "Si131": 1.858, "Si121": 1.869}, "bond_angles_degrees": [111.9, 112.4, 114.9], "iao_charge": -0.88, "iao_charge_in_the_clean_stack": -1.1}, {"atom": "C120", "bonds_angstrom": {"Si109": 1.848, "Si119": 1.853, "Si127": 1.855}, "bond_angles_degrees": [114.5, 115.2, 115.4], "iao_charge": -0.83, "iao_charge_in_the_clean_stack": -1.08}, {"atom": "C142", "bonds_angstrom": {"Si155": 1.833, "Si123": 1.836, "Si143": 1.848}, "bond_angles_degrees": [110.4, 114.5, 118.6], "iao_charge": -0.88, "iao_charge_in_the_clean_stack": -1.09}], "distances_across_the_defect_angstrom": {"N152–C120": 3.18, "C132–C120": 3.37, "C132–C142": 3.39, "N152–C132": 3.39, "C120–C142": 3.44, "N152–C142": 3.45}, "new_bonds_angstrom": {"N152–H252": 1.01}, "largest_move_of_a_host_atom_angstrom": {"within 5 Å": 0.25, "beyond": 0.06}, "hirshfeld_spins": {"C120": 0.57, "C142": 0.56, "C132": -0.53, "N146": -0.09}, "hyperfine_couplings_MHz": [{"atom": "C120", "isotope": "C-13", "isotropic": 101.1, "principal_values": [37.7, 39.4, 226.2]}, {"atom": "C142", "isotope": "C-13", "isotropic": 97.5, "principal_values": [35.6, 36.6, 220.2]}, {"atom": "C132", "isotope": "C-13", "isotropic": -83.9, "principal_values": [-201.1, -25.9, -24.8]}, {"atom": "Si109", "isotope": "Si-29", "isotropic": 32.6, "principal_values": [31.6, 31.8, 34.5]}], "localised_orbitals": [{"eV": -0.21, "spin": "up", "filling": 1.0, "share_on_the_near_atoms": 0.4, "largest_shares": {"C120": 0.19, "C142": 0.09, "C108": 0.05, "C88": 0.04}}, {"eV": 1.81, "spin": "down", "filling": 0.0, "share_on_the_near_atoms": 0.73, "largest_shares": {"C142": 0.35, "C120": 0.16}}, {"eV": 2.2, "spin": "up", "filling": 0.0, "share_on_the_near_atoms": 0.77, "largest_shares": {"C132": 0.54, "N146": 0.1}}, {"eV": 2.43, "spin": "down", "filling": 0.0, "share_on_the_near_atoms": 0.73, "largest_shares": {"C120": 0.38, "C142": 0.18}}], "included_correction_for_periodic_images_eV": 0.0}, {"charge": "−1", "net_spin_moment_mu_B": 2, "atoms": [{"atom": "H252", "bonds_angstrom": {"N152": 1.018}, "iao_charge": 0.31}, {"atom": "N152", "bonds_angstrom": {"H252": 1.018, "Si159": 1.724, "Si151": 1.729}, "bond_angles_degrees": [115.5, 116.3, 120.8], "iao_charge": -1.02, "iao_charge_in_the_clean_stack": -1.08}, {"atom": "C132", "bonds_angstrom": {"Si153": 1.826, "Si131": 1.842, "Si121": 1.852}, "bond_angles_degrees": [110.9, 112.7, 114.7], "iao_charge": -0.94, "iao_charge_in_the_clean_stack": -1.1}, {"atom": "C120", "bonds_angstrom": {"Si109": 1.833, "Si127": 1.841, "Si119": 1.847}, "bond_angles_degrees": [114.4, 115.0, 115.2], "iao_charge": -0.89, "iao_charge_in_the_clean_stack": -1.08}, {"atom": "C142", "bonds_angstrom": {"Si155": 1.806, "Si123": 1.807, "Si143": 1.817}, "bond_angles_degrees": [107.3, 111.9, 115.8], "iao_charge": -1.11, "iao_charge_in_the_clean_stack": -1.09}], "distances_across_the_defect_angstrom": {"N152–C120": 3.18, "C132–C142": 3.28, "C120–C142": 3.31, "N152–C142": 3.34, "C132–C120": 3.36, "N152–C132": 3.37}, "new_bonds_angstrom": {"N152–H252": 1.02}, "largest_move_of_a_host_atom_angstrom": {"within 5 Å": 0.23, "beyond": 0.06}, "hirshfeld_spins": {"C120": 0.52, "C132": 0.51, "C142": 0.24}, "hyperfine_couplings_MHz": [{"atom": "C132", "isotope": "C-13", "isotropic": 64.1, "principal_values": [35.5, 35.9, 120.8]}, {"atom": "C120", "isotope": "C-13", "isotropic": 58.9, "principal_values": [30.1, 30.6, 115.9]}, {"atom": "C142", "isotope": "C-13", "isotropic": 56.8, "principal_values": [43.3, 43.7, 83.5]}, {"atom": "Si119", "isotope": "Si-29", "isotropic": 13.2, "principal_values": [11.8, 13.5, 14.3]}], "localised_orbitals": [{"eV": -0.18, "spin": "up", "filling": 1.0, "share_on_the_near_atoms": 0.39, "largest_shares": {"C132": 0.1, "C120": 0.09, "N146": 0.08, "C142": 0.05}}, {"eV": 0.48, "spin": "up", "filling": 1.0, "share_on_the_near_atoms": 0.63, "largest_shares": {"C120": 0.26, "C132": 0.22, "N146": 0.07, "C108": 0.04}}, {"eV": 0.77, "spin": "up", "filling": 1.0, "share_on_the_near_atoms": 0.69, "largest_shares": {"C142": 0.42, "C132": 0.08}}, {"eV": 1.02, "spin": "down", "filling": 1.0, "share_on_the_near_atoms": 0.72, "largest_shares": {"C142": 0.32, "C132": 0.09, "C120": 0.09, "H252": 0.05}}, {"eV": 2.61, "spin": "down", "filling": 0.0, "share_on_the_near_atoms": 0.76, "largest_shares": {"C120": 0.24, "C142": 0.21, "C132": 0.13}}, {"eV": 3.01, "spin": "down", "filling": 0.0, "share_on_the_near_atoms": 0.77, "largest_shares": {"C132": 0.34, "C120": 0.23, "N146": 0.05}}], "included_correction_for_periodic_images_eV": 0.07, "near_atoms_angstrom": {"H252": [0.21, -0.12, 0.42], "N152": [0.94, -0.64, 0.91], "C142": [-0.2, 2.11, -0.61], "C132": [-2.1, -0.57, -0.55], "C120": [0.79, -0.58, -2.26], "Si151": [0.78, -2.36, 0.94], "Si159": [2.5, 0.1, 0.91], "Si153": [-2.89, 0.15, 0.93], "Si143": [1.55, 2.57, -0.53], "Si155": [-1.13, 2.76, 0.8], "C138": [-0.21, -3.04, -0.52], "Si131": [-2.0, -2.41, -0.55], "O198": [-0.17, 2.43, 2.05], "N160": [2.53, 1.87, 0.8], "Si127": [2.49, 0.11, -2.1], "Si119": [0.67, -2.42, -2.09], "O222": [-2.32, -0.36, 2.37], "Si123": [-1.08, 2.62, -2.11], "Si121": [-2.85, 0.11, -2.1], "Si109": [-0.21, 0.11, -3.64]}}, {"charge": "−2", "net_spin_moment_mu_B": 1, "atoms": [{"atom": "H252", "bonds_angstrom": {"C132": 1.098}, "iao_charge": 0.24}, {"atom": "N152", "bonds_angstrom": {"Si151": 1.651, "Si159": 1.653}, "bond_angles_degrees": [119.9], "iao_charge": -1.18, "iao_charge_in_the_clean_stack": -1.08}, {"atom": "C132", "bonds_angstrom": {"H252": 1.098, "Si153": 1.842, "Si131": 1.859, "Si121": 1.878}, "bond_angles_degrees": [107.4, 108.6, 108.9, 109.0, 110.9, 111.9], "iao_charge": -1.04, "iao_charge_in_the_clean_stack": -1.1}, {"atom": "C120", "bonds_angstrom": {"Si109": 1.831, "Si127": 1.839, "Si119": 1.848}, "bond_angles_degrees": [115.7, 115.8, 116.0], "iao_charge": -0.85, "iao_charge_in_the_clean_stack": -1.08}, {"atom": "C142", "bonds_angstrom": {"Si123": 1.775, "Si155": 1.78, "Si143": 1.789}, "bond_angles_degrees": [107.5, 111.8, 117.6], "iao_charge": -1.22, "iao_charge_in_the_clean_stack": -1.09}], "distances_across_the_defect_angstrom": {"N152–C120": 3.2, "C132–C142": 3.26, "N152–C132": 3.27, "C132–C120": 3.31, "C120–C142": 3.36, "N152–C142": 3.37}, "new_bonds_angstrom": {"C132–H252": 1.1}, "largest_move_of_a_host_atom_angstrom": {"within 5 Å": 0.22, "beyond": 0.09}, "hirshfeld_spins": {"C120": 0.55}, "hyperfine_couplings_MHz": [{"atom": "C120", "isotope": "C-13", "isotropic": 110.5, "principal_values": [49.0, 49.1, 233.4]}, {"atom": "C142", "isotope": "C-13", "isotropic": 29.9, "principal_values": [23.7, 23.8, 42.2]}, {"atom": "Si119", "isotope": "Si-29", "isotropic": 32.5, "principal_values": [30.1, 32.4, 35.1]}, {"atom": "Si109", "isotope": "Si-29", "isotropic": 32.9, "principal_values": [31.5, 32.3, 34.8]}], "localised_orbitals": [{"eV": 0.91, "spin": "down", "filling": 1.0, "share_on_the_near_atoms": 0.75, "largest_shares": {"N152": 0.55}}, {"eV": 1.04, "spin": "up", "filling": 1.0, "share_on_the_near_atoms": 0.78, "largest_shares": {"N152": 0.48, "C120": 0.15}}, {"eV": 1.78, "spin": "up", "filling": 1.0, "share_on_the_near_atoms": 0.73, "largest_shares": {"C142": 0.5}}, {"eV": 1.89, "spin": "down", "filling": 1.0, "share_on_the_near_atoms": 0.74, "largest_shares": {"C142": 0.46}}, {"eV": 3.27, "spin": "down", "filling": 0.0, "share_on_the_near_atoms": 0.74, "largest_shares": {"C120": 0.48}}], "included_correction_for_periodic_images_eV": 0.33}, {"charge": "−3", "net_spin_moment_mu_B": 0, "atoms": [{"atom": "H252", "bonds_angstrom": {"C132": 1.1}, "iao_charge": 0.25}, {"atom": "N152", "bonds_angstrom": {"Si151": 1.648, "Si159": 1.65}, "bond_angles_degrees": [119.7], "iao_charge": -1.18, "iao_charge_in_the_clean_stack": -1.08}, {"atom": "C132", "bonds_angstrom": {"H252": 1.1, "Si153": 1.835, "Si131": 1.86, "Si121": 1.878}, "bond_angles_degrees": [107.3, 107.5, 108.3, 110.5, 110.8, 112.4], "iao_charge": -1.04, "iao_charge_in_the_clean_stack": -1.1}, {"atom": "C120", "bonds_angstrom": {"Si109": 1.767, "Si119": 1.782, "Si127": 1.784}, "bond_angles_degrees": [115.1, 115.2, 115.5], "iao_charge": -1.21, "iao_charge_in_the_clean_stack": -1.08}, {"atom": "C142", "bonds_angstrom": {"Si155": 1.762, "Si123": 1.77, "Si143": 1.783}, "bond_angles_degrees": [108.1, 113.0, 117.1], "iao_charge": -1.24, "iao_charge_in_the_clean_stack": -1.09}], "distances_across_the_defect_angstrom": {"C132–C142": 3.26, "C132–C120": 3.29, "N152–C120": 3.32, "N152–C132": 3.32, "C120–C142": 3.38, "N152–C142": 3.44}, "new_bonds_angstrom": {"C132–H252": 1.1}, "largest_move_of_a_host_atom_angstrom": {"within 5 Å": 0.34, "beyond": 0.14}, "localised_orbitals": [{"eV": 1.16, "spin": "both", "filling": 1.0, "share_on_the_near_atoms": 0.62, "largest_shares": {"N152": 0.47, "C140": 0.09}}, {"eV": 1.33, "spin": "both", "filling": 1.0, "share_on_the_near_atoms": 0.75, "largest_shares": {"N152": 0.5}}, {"eV": 2.19, "spin": "both", "filling": 1.0, "share_on_the_near_atoms": 0.75, "largest_shares": {"C142": 0.28, "C120": 0.17, "N152": 0.11}}, {"eV": 2.64, "spin": "both", "filling": 1.0, "share_on_the_near_atoms": 0.75, "largest_shares": {"C120": 0.33, "C142": 0.22}}], "included_correction_for_periodic_images_eV": 0.65}], "hydrogen's_vibrations_in_r²SCAN": {"charge": "−1", "stretches_with_only_that_bond's_atoms_moving_per_cm": [{"bond": "N152–H252", "length_angstrom": 1.019, "with_H": {"harmonic": 3401, "anharmonic_fundamental": 3214}, "with_D": {"harmonic": 2485, "anharmonic_fundamental": 2386}}], "harmonic_modes_of_its_H_with_all_other_atoms_held_per_cm": [575, 1086, 3291], "their_zero_point_energy_eV": {"H": 0.307, "D": 0.217}}, "higher_forms_with_the_passivant": {"charge +3": {"HSE06": [{"eV_higher": 0.4, "net_spin_moment_mu_B": 0, "new_bonds_angstrom": {"C120–C142": 1.32, "Si123–O198": 1.93, "C132–C142": 1.35, "Si143–O198": 1.82, "N152–H252": 1.01, "Si155–Si188": 2.45}, "broken_bonds_angstrom": {"Si123–C142": 3.3, "C142–Si143": 3.77, "C142–Si155": 3.95, "Si188–O198": 3.78}}], "r²SCAN": [{"eV_higher": 0.18, "net_spin_moment_mu_B": 0, "new_bonds_angstrom": {"C120–C142": 1.33, "Si123–O198": 1.95, "C132–C142": 1.35, "Si143–O198": 1.81, "N152–H252": 1.02, "Si155–Si188": 2.45}, "broken_bonds_angstrom": {"Si123–C142": 3.29, "C142–Si143": 3.75, "C142–Si155": 3.92, "Si188–O198": 3.77}}, {"eV_higher": 0.25, "net_spin_moment_mu_B": 0, "new_bonds_angstrom": {"C120–C132": 1.54, "C120–C142": 1.57, "C120–N152": 1.37, "N156–H252": 1.03}, "broken_bonds_angstrom": {"Si109–C120": 3.56, "Si119–C120": 3.5, "C120–Si127": 3.54}}, {"eV_higher": 0.36, "net_spin_moment_mu_B": 0, "new_bonds_angstrom": {"Si109–N152": 1.81, "Si119–N152": 1.79, "C120–C132": 1.33, "C120–C142": 1.36, "Si127–N152": 1.78, "Si151–Si159": 2.59, "N160–H252": 1.03}, "broken_bonds_angstrom": {"Si109–C120": 3.27, "Si119–C120": 3.74, "C120–Si127": 3.74, "Si151–N152": 3.64, "N152–Si159": 3.59}}, {"eV_higher": 0.75, "net_spin_moment_mu_B": 0, "new_bonds_angstrom": {"C120–C142": 1.45, "C132–C142": 1.5, "C142–N152": 1.5, "N152–H252": 1.03}, "broken_bonds_angstrom": {"Si123–C142": 3.5, "C142–Si143": 3.55, "C142–Si155": 3.62}}, {"eV_higher": 0.87, "net_spin_moment_mu_B": 0, "new_bonds_angstrom": {"C120–C142": 1.34, "C132–C142": 1.35, "N152–H252": 1.01}, "broken_bonds_angstrom": {"Si123–C142": 3.26, "C142–Si143": 3.8, "C142–Si155": 3.69}}, {"eV_higher": 1.04, "net_spin_moment_mu_B": 0, "new_bonds_angstrom": {"C120–C132": 1.53, "C120–C142": 1.58, "C120–N152": 1.38, "O198–H252": 1.06}, "broken_bonds_angstrom": {"Si109–C120": 3.55, "Si119–C120": 3.53, "C120–Si127": 3.53}}, {"eV_higher": 1.12, "net_spin_moment_mu_B": 0, "new_bonds_angstrom": {"C120–C132": 1.56, "C120–C142": 1.55, "C120–N152": 1.37, "O222–H252": 1.0}, "broken_bonds_angstrom": {"Si109–C120": 3.56, "Si119–C120": 3.55, "C120–Si127": 3.53}}, {"eV_higher": 1.44, "net_spin_moment_mu_B": 0, "new_bonds_angstrom": {"C120–C142": 1.58, "C132–C142": 1.64, "C142–N152": 1.52, "C142–H252": 1.13}, "broken_bonds_angstrom": {"Si123–C142": 3.57, "C142–Si143": 3.48, "C142–Si155": 3.92}}]}, "charge +2": {"r²SCAN": [{"eV_higher": 0.07, "net_spin_moment_mu_B": 1, "new_bonds_angstrom": {"C120–C142": 1.4, "Si123–O198": 1.96, "C132–C142": 1.41, "Si143–O198": 1.8, "N152–H252": 1.01, "Si155–Si188": 2.44}, "broken_bonds_angstrom": {"Si123–C142": 3.1, "C142–Si143": 3.61, "C142–Si155": 3.79, "Si188–O198": 3.72}}, {"eV_higher": 0.4, "net_spin_moment_mu_B": 1, "new_bonds_angstrom": {"C120–C142": 1.52, "C132–C142": 1.56, "C142–N152": 1.55, "N152–H252": 1.03}, "broken_bonds_angstrom": {"Si123–C142": 3.4, "C142–Si143": 3.44, "C142–Si155": 3.5}}, {"eV_higher": 0.44, "net_spin_moment_mu_B": 1, "new_bonds_angstrom": {"C120–C132": 1.57, "C120–C142": 1.57, "C120–N152": 1.45, "N150–H252": 1.04}, "broken_bonds_angstrom": {"Si109–C120": 3.47, "Si119–C120": 3.51, "C120–Si127": 3.49}}, {"eV_higher": 0.67, "net_spin_moment_mu_B": 1, "new_bonds_angstrom": {"C120–C142": 1.42, "C132–C142": 1.43, "N152–H252": 1.01}, "broken_bonds_angstrom": {"Si123–C142": 3.09, "C142–Si143": 3.58, "C142–Si155": 3.48}}, {"eV_higher": 1.44, "net_spin_moment_mu_B": 1, "new_bonds_angstrom": {"Si109–N152": 1.8, "Si119–N152": 1.79, "C120–C132": 1.44, "C120–C142": 1.42, "Si127–N152": 1.79, "Si151–Si159": 2.63, "O222–H252": 1.0}, "broken_bonds_angstrom": {"Si109–C120": 3.25, "Si119–C120": 3.58, "C120–Si127": 3.57, "Si151–N152": 3.59, "N152–Si159": 3.63}}]}, "charge +1": {"HSE06": [{"eV_higher": 0.1, "net_spin_moment_mu_B": 0, "new_bonds_angstrom": {"C132–N146": 1.71, "N152–H252": 1.01}}], "r²SCAN": [{"eV_higher": 0.01, "net_spin_moment_mu_B": 2, "new_bonds_angstrom": {"Si109–N152": 1.79, "Si119–N152": 1.76, "C120–C132": 1.49, "C120–C142": 1.49, "Si127–N152": 1.76, "Si151–Si159": 2.55, "N160–H252": 1.03}, "broken_bonds_angstrom": {"Si109–C120": 3.3, "Si119–C120": 3.63, "C120–Si127": 3.62, "Si151–N152": 3.65, "N152–Si159": 3.61}}, {"eV_higher": 0.17, "net_spin_moment_mu_B": 2, "new_bonds_angstrom": {"Si109–N152": 1.88, "Si119–N152": 1.86, "C120–C132": 1.49, "C120–C142": 1.49, "Si127–N152": 1.86, "N152–H252": 1.09}, "broken_bonds_angstrom": {"Si109–C120": 3.37, "Si119–C120": 3.71, "C120–Si127": 3.69, "Si151–N152": 3.6, "N152–Si159": 3.63}}, {"eV_higher": 0.35, "net_spin_moment_mu_B": 0, "new_bonds_angstrom": {"C120–C142": 1.47, "C132–C142": 1.47, "N152–H252": 1.01}, "broken_bonds_angstrom": {"Si123–C142": 2.44, "C142–Si143": 3.48, "C142–Si155": 3.39}}, {"eV_higher": 0.42, "net_spin_moment_mu_B": 0, "new_bonds_angstrom": {"N152–H252": 1.01}}, {"eV_higher": 0.53, "net_spin_moment_mu_B": 0, "new_bonds_angstrom": {"C132–N146": 1.76, "C142–H252": 1.1}}, {"eV_higher": 0.63, "net_spin_moment_mu_B": 2, "new_bonds_angstrom": {"C120–C142": 1.47, "C132–C142": 1.47, "N152–H252": 1.01}, "broken_bonds_angstrom": {"Si123–C142": 2.94, "C142–Si143": 3.47, "C142–Si155": 3.37}}, {"eV_higher": 1.0, "net_spin_moment_mu_B": 0, "new_bonds_angstrom": {"C120–H252": 1.1, "C132–N146": 1.78}}, {"eV_higher": 1.15, "net_spin_moment_mu_B": 0, "new_bonds_angstrom": {"C132–H252": 1.1}}, {"eV_higher": 1.44, "net_spin_moment_mu_B": 2, "new_bonds_angstrom": {"Si109–N152": 1.78, "Si119–N152": 1.76, "C120–C132": 1.49, "C120–C142": 1.49, "Si127–N152": 1.77, "Si151–Si159": 2.61, "O222–H252": 1.0}, "broken_bonds_angstrom": {"Si109–C120": 3.34, "Si119–C120": 3.65, "C120–Si127": 3.63, "Si151–N152": 3.61, "N152–Si159": 3.65}}]}, "charge 0": {"HSE06": [{"eV_higher": 0.17, "net_spin_moment_mu_B": 3, "new_bonds_angstrom": {"N152–H252": 1.01}}], "r²SCAN": [{"eV_higher": 0.03, "net_spin_moment_mu_B": 1, "new_bonds_angstrom": {"N152–H252": 1.01}}, {"eV_higher": 0.19, "net_spin_moment_mu_B": 3, "new_bonds_angstrom": {"N152–H252": 1.01}}, {"eV_higher": 0.52, "net_spin_moment_mu_B": 1, "new_bonds_angstrom": {"C132–N146": 1.78, "C142–H252": 1.1}}, {"eV_higher": 0.61, "net_spin_moment_mu_B": 1, "new_bonds_angstrom": {"C132–N146": 1.82, "N152–H252": 1.02}}, {"eV_higher": 0.66, "net_spin_moment_mu_B": 1, "new_bonds_angstrom": {"C142–H252": 1.1}}, {"eV_higher": 0.81, "net_spin_moment_mu_B": 1, "new_bonds_angstrom": {"C120–H252": 1.1}}, {"eV_higher": 1.32, "net_spin_moment_mu_B": 1, "new_bonds_angstrom": {"N160–H252": 1.03}}, {"eV_higher": 1.62, "net_spin_moment_mu_B": 1, "new_bonds_angstrom": {"C120–C142": 1.55, "C132–C142": 1.55, "N152–H252": 1.01}, "broken_bonds_angstrom": {"C142–Si143": 3.33, "C142–Si155": 3.25}}, {"eV_higher": 2.82, "net_spin_moment_mu_B": 1, "new_bonds_angstrom": {"O222–H252": 1.0}}]}, "charge −1": {"HSE06": [{"eV_higher": 0.08, "net_spin_moment_mu_B": 2, "new_bonds_angstrom": {"C142–H252": 1.1}}], "r²SCAN": [{"eV_higher": 0.08, "net_spin_moment_mu_B": 2, "new_bonds_angstrom": {"C142–H252": 1.1}}, {"eV_higher": 0.21, "net_spin_moment_mu_B": 2, "new_bonds_angstrom": {"C120–H252": 1.1}}, {"eV_higher": 0.59, "net_spin_moment_mu_B": 0, "new_bonds_angstrom": {"C142–H252": 1.1}}, {"eV_higher": 0.69, "net_spin_moment_mu_B": 0, "new_bonds_angstrom": {"N152–H252": 1.02}}, {"eV_higher": 0.79, "net_spin_moment_mu_B": 0, "new_bonds_angstrom": {"C120–H252": 1.09}}, {"eV_higher": 1.53, "net_spin_moment_mu_B": 2, "new_bonds_angstrom": {"N160–H252": 1.03}}, {"eV_higher": 3.1, "net_spin_moment_mu_B": 2, "new_bonds_angstrom": {"O222–H252": 1.01}}]}, "charge −2": {"HSE06": [{"eV_higher": 0.06, "net_spin_moment_mu_B": 1, "new_bonds_angstrom": {"N152–H252": 1.02}}], "r²SCAN": [{"eV_higher": 0.1, "net_spin_moment_mu_B": 1, "new_bonds_angstrom": {"C120–H252": 1.1}}, {"eV_higher": 1.69, "net_spin_moment_mu_B": 1, "new_bonds_angstrom": {"N160–H252": 1.03}}, {"eV_higher": 3.41, "net_spin_moment_mu_B": 1, "new_bonds_angstrom": {"O222–H252": 1.02}}]}, "charge −3": {"r²SCAN": [{"eV_higher": 0.21, "net_spin_moment_mu_B": 0, "new_bonds_angstrom": {"C142–H252": 1.11}}, {"eV_higher": 0.27, "net_spin_moment_mu_B": 0, "new_bonds_angstrom": {"N152–H252": 1.03}}, {"eV_higher": 0.34, "net_spin_moment_mu_B": 0, "new_bonds_angstrom": {"C120–H252": 1.1}}]}}, "run_times": ["r²SCAN relaxation in our DFT code, 76 runs (250 to 252 atoms): 35 to 345 s each on 16 vCPUs (AMD EPYC, Intel Xeon).", "search of the defect's forms with the learned potential PET-MAD, 6 runs (250 to 252 atoms): 232 to 857 s each on 16 vCPUs (AMD EPYC, Intel Xeon).", "r²SCAN single point with a search for lower states in our DFT code, 12 runs (250 to 252 atoms): 76 to 356 s each on 16 vCPUs (AMD EPYC).", "r²SCAN rough single points on the proposed forms in our DFT code, 17 runs (250 to 252 atoms): 26 to 99 s each on 16 vCPUs (AMD EPYC, AMD EPYC 9755, Intel Xeon, Intel Xeon 6975P-C).", "relaxations with a learned potential, and not DFT, 33 runs (250 to 252 atoms): 4 to 17 s each on one shared H100.", "HSE06 relaxation in our DFT code (251 atoms): 246 s on 16 vCPUs (AMD EPYC).", "HSE06 single point with a search for lower states in our DFT code, 10 runs (250 to 252 atoms): 25 to 73 s each on one H200.", "HSE06 relaxation in our DFT code, 11 runs (250 to 252 atoms): 13 to 23 s each on one H200.", "HSE06 relaxation in our DFT code, 18 runs (250 to 252 atoms): 12 to 23 s each on one H100.", "r²SCAN relaxation in our DFT code, 89 runs (250 to 251 atoms): 9 to 31 s each on one H100.", "r²SCAN single point with a search for lower states in our DFT code, 10 runs (251 atoms): 10 to 32 s each on one H100.", "HSE06 single point with a search for lower states in our DFT code, 7 runs (251 atoms): 32 to 68 s each on one H100.", "HISS single point with a search for lower states in our DFT code, 6 runs (250 to 251 atoms): 42 to 102 s each on one H200.", "HISS single point with a search for lower states in our DFT code, 8 runs (250 to 251 atoms): 47 to 94 s each on one H100.", "TASK single point with a search for lower states in our DFT code, 7 runs (250 to 251 atoms): 71 to 532 s each on 16 vCPUs (AMD EPYC, Intel Xeon).", "TASK single point with a search for lower states in our DFT code, 7 runs (251 atoms): 11 to 23 s each on one H100.", "r²SCAN displacements of hydrogen in our DFT code (251 atoms): 790 s on 16 vCPUs (Intel Xeon 6975P-C)."]}